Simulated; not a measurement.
{"formula": "Ti3TeS8", "space_group": "R-3m", "property": "refractive index and optical absorption", "method": {"name": "r²SCAN+rVV10 by independent particles, moved to HSE06's gap, without excitons, local fields, phonons or spin–orbit coupling", "program": "dft", "known_error": "In our tests on 54 crystals with direct gaps over 1.2 eV, it missed the refractive index measured below the gap by 3% on average, while Abbe numbers were about a quarter too high, and absorption near the edge was often only half the measured."}, "notes": ["Local fields would lower the index and the absorption most for light polarised perpendicular to its layers. In our tests on four layered semiconductors, that index less the one within the layers was 0.2 to 0.6 too high, so a large birefringence may be half the real one, and a small one many times too small or of the wrong sign. If p, d or f levels of Te form a band edge, spin–orbit coupling mixes them, which can brighten a weak or forbidden transition, though not one that parity forbids, and can shrink the spread between polarisations.", "The remaining notes are on the crystal's structure and ground state.", "Without spin–orbit coupling, a narrow gap in r²SCAN+rVV10 of a compound of Sb, Te, Hg or Tl can be too wide as well as too narrow."], "values": {"refractive_index_at_long_wavelengths": 3.64, "electronic_permittivity": 13.2, "refractive_index_at_589_nm": 2.85, "refractive_index_at_589_nm_by_polarisation": {"across c": 3.01, "along c": 3.15}, "birefringence_at_long_wavelengths": 1.195, "birefringence_at_589_nm": 0.133, "abbe_number": null, "onset_of_direct_absorption_at_1_per_μm_eV": 1.39, "onset_above_band_gap_eV": 0.41, "onset_of_direct_absorption_at_10_per_μm_eV": 1.64, "direct_absorption_at_589_nm_per_μm": 49, "efficiency_of_an_ideal_solar_cell_0.5_μm_thick_by_direct_absorption_percent": 21.0}, "structure": {"cell": {"a": 7.069, "c": 17.687}, "sites": [["Ti", "9d", 0.5, 0, 0.5], ["Te", "3b", 0, 0, 0.5], ["S", "6c", 0, 0, 0.2442], ["S", "18h", 0.1582, 0.8418, 0.0871]], "relaxed_in": "r²SCAN+rVV10", "starting_structure": "a calculated one from the Alexandria database"}, "ground_state": {"method": "r²SCAN+rVV10", "program": "dft", "energy_above_hull_meV_per_atom": 60, "magnetic_order": "none"}, "notes_on_the_results": {"notes": ["Every transition is moved up by 0.52 eV, which makes the least direct gap 1.26 eV, as in HSE06. The band gap in HSE06 is 0.98 eV, and without phonons nothing is absorbed between the two.", "The transition across r²SCAN+rVV10's least direct gap, at Γ, is weak: its Kane energy 2|p|²/m is 0.02 eV, as a mean over polarisations (0.03 across c and 0.00 along c). That is summed over the 2 transitions within about 0.03 eV of the lowest. The first transition at that point whose mean Kane energy is 1 eV or more lies 0.13 eV higher.", "Some polarisation reaches 1 per μm at 1.39 eV, and at 1.60 eV all of them do, a spread of 0.21 eV. By axis, it is first reached at 1.39 eV across c and 1.60 eV along c.", "Up to 8 eV, the mean ε₂, smoothed, has peaks of 27 at 1.9 eV and 15 at 4.7 eV.", "Light of 589 nm lies above the direct gap, so the index there is the real part of a complex one, which we haven't tested and which can change fast with the wavelength. The mean index doesn't rise from 656 nm to 486, where it is 6.11 and 2.44, so it has no Abbe number.", "Sunlight (AM1.5G) offers 49.3 mA/cm² above the band gap of 0.98 eV, of which a film 500 nm thick on a mirror, with no reflection at its front, absorbs 33.4 by direct transitions. With only the radiative loss of a perfect absorber with that gap, a film's efficiency would be 21.0%.", "The onsets share the error of HSE06's gap. In our tests on 27 semiconductors to which it gave under 1 eV, HSE06 missed the measured gap by 0.2 eV on average.", "The remaining notes are on the crystal's structure and ground state.", "The crystal's relaxation began in space group C2/m with 12 atoms in the primitive cell, and ended within 0.03 Å of the higher symmetry of space group R-3m."]}, "run_times": {"this_property": ["HSE06 single point (12 atoms, 4×4×4 k-mesh): 20 s on 16 vCPUs (AMD EPYC).", "HSE06 single point (12 atoms, 4×4×4 k-mesh): 87 s on 16 vCPUs (AMD EPYC).", "r²SCAN+rVV10 single point with independent-particle optics, 2 runs (12 atoms, 5×5×5 k-mesh): 18 s (1 k-point for the optics, 33 empty bands) and 5.4 min (64 empty bands) on 16 vCPUs (AMD EPYC).", "Together these used 2.0 vCPU-hours."]}}